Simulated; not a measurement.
{"formula": "InSn2Bi", "space_group": "I4/mmm", "property": "electric field gradients and quadrupole couplings", "method": {"name": "r²SCAN+rVV10", "program": "dft", "known_error": "In our tests on 74 crystals, 83 quadrupole couplings of various elements lay typically 10% from the measured ones, and within 25% four times in five, though small ones can be far off."}, "notes": ["The gradients are for atoms at rest. Vzz is the tensor's principal value of largest size. A coupling is the size of eQVzz/h, for the isotope's tabulated quadrupole moment Q (Stone, IAEA, INDC(NDS)-0833, 2021, and for Bi arXiv:2503.19488). The gradients are calculated with harder PAW data than usual, which can change the gradients at elements other than Bi by about a tenth.", "Spin–orbit coupling is left out, which can move the gradients at and beside In, Sn and Bi. In our tests it moved some heavy elements' by next to nothing, and Bi's in Bi₂Se₃ by over half."], "caution": "Some of these results are doubtful; see the notes after them.", "structure": {"cell": {"a": 6.174, "c": 6.148}, "sites": [["In", "2a", 0, 0, 0], ["Sn", "4c", 0, 0.5, 0], ["Bi", "2b", 0, 0, 0.5]], "relaxed_in": "r²SCAN+rVV10", "starting_structure": "a calculated one from the Alexandria database"}, "values": {"sites": {"In": {"Vzz_1e21_V_per_m2": 1.58, "asymmetry": 0.05, "isotope": "115In", "quadrupole_coupling_size_MHz": 29.4, "highest_NQR_line_MHz": 4.9}, "Sn": {"Vzz_1e21_V_per_m2": 5.93, "asymmetry": 0.54}, "Bi": {"Vzz_1e21_V_per_m2": -11.5, "asymmetry": 0.0, "Vzz_axis": "along c (towards a neighbouring In)", "isotope": "209Bi", "quadrupole_coupling_size_MHz": 117, "highest_NQR_line_MHz": 19.5}}}, "ground_state": {"method": "r²SCAN+rVV10", "program": "dft", "energy_above_hull_meV_per_atom": 107, "magnetic_order": "none"}, "notes_on_the_results": {"notes": ["At Bi, a coarser mesh of k-points changes the gradient by 6%.", "By Löwdin's projections, Bi's p orbital along the axis of Vzz holds 1.07 electrons, and the two across it 1.02 each on average. These counts move charge from anions to cations, so they compare only between sites with like neighbours, and to about 0.03 electron. In our tests an imbalance of under 0.2 electron followed the gradient poorly.", "At In and Sn, a coarser mesh of k-points may change the gradient by up to a quarter, or by 0.04 × 10²¹ V/m² where it is small.", "The remaining notes are on the crystal's structure and ground state.", "The crystal's relaxation began in space group Cm with 4 atoms in the primitive cell, and ended within 0.03 Å of the higher symmetry of space group I4/mmm.", "Started from a learned potential's guess instead, DFT relaxes the crystal into another form, with space group Cm and 28.47 Å³ per atom, which is 31 meV per atom lower, and which the energy above the hull doesn't count."]}, "run_times": {"this_property": ["r²SCAN+rVV10 single point with electric field gradients, 2 runs (4 atoms, 800 eV cutoff): 56 s (15×15×15 k-mesh) and 2.1 min (8,788 k-points) on 16 vCPUs (AMD EPYC).", "r²SCAN+rVV10 single point (4 atoms, 1,872 k-points): 15 s on 16 vCPUs (AMD EPYC).", "Together these used 52 vCPU-minutes."]}}